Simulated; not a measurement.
{"formula": "Ag2ZnSnTe4", "space_group": "I-4", "property": "Raman spectrum", "method": {"name": "harmonic modes at Γ, from force constants by displacements in r²SCAN+rVV10, and Born charges and Raman tensors by perturbation theory in r²SCAN, with Placzek's formula for a powder's areas at 532 nm and 300 K, off resonance", "program": "The DFT code, with our own scripts for the modes, their symmetries and their areas", "known_error": "In our tests on 40 insulators, half of 110 measured Raman lines were met within 1.4%, and nine in ten within 7%."}, "notes": ["Strongest means of largest area. Widths aren't calculated, and a narrow line may stand taller.", "Only a few kinds of bond are examined in naming a mode's motion, so it may also stretch others.", "Stability away from Γ wasn't calculated.", "The values leave out spin–orbit coupling.", "The remaining notes are on the crystal's structure and ground state.", "The ground state's two gaps alone don't show whether spin–orbit coupling has inverted the bands.", "r²SCAN+rVV10 puts Cu's and Ag's filled d levels too high, so such a compound's gap is typically 0.6 to 1.1 eV too narrow, and can close.", "With spin–orbit coupling a gap in r²SCAN+rVV10 is usually too narrow, unless the bands are inverted, so it needn't be nearer the real one than the gap without."], "caution": "Some of these results are doubtful; see the notes after them.", "structure": {"cell": {"a": 6.388, "c": 12.38}, "sites": [["Ag", "2a", 0, 0, 0], ["Ag", "2c", 0, 0.5, 0.25], ["Zn", "2b", 0, 0, 0.5], ["Sn", "2d", 0, 0.5, 0.75], ["Te", "8g", 0.241, 0.2419, 0.3806]], "relaxed_in": "r²SCAN+rVV10", "starting_structure": "a calculated one, made by putting other elements into a structure from the Materials Project or the Crystallography Open Database and relaxing it with the learned potential PET-OMat"}, "values": {"lines_allowed_by_symmetry": 15, "strongest_line_cm-1": null, "strongest_line_percent_of_area": null, "strongest_line_efficiency_1e-9_per_cm_per_sr": null, "total_efficiency_1e-9_per_cm_per_sr": null, "lines": [{"frequency_cm-1": 26, "symmetry": "E", "area_percent_of_strongest": null, "kinetic_energy_and_motion": "Ag 52%, Te 42%"}, {"frequency_cm-1": 45, "symmetry": "B", "area_percent_of_strongest": null, "kinetic_energy_and_motion": "Ag 44%, Te 33%, Zn 18%"}, {"frequency_cm-1": 55, "symmetry": "B", "area_percent_of_strongest": null, "kinetic_energy_and_motion": "Ag 51%, Te 32%, Sn 17%"}, {"frequency_cm-1": 57, "symmetry": "E", "area_percent_of_strongest": null, "kinetic_energy_and_motion": "Te 46%, Sn 22%, Ag 17%"}, {"frequency_cm-1": 110, "symmetry": "E", "area_percent_of_strongest": null, "kinetic_energy_and_motion": "Ag 66%, Te 19%; stretches Ag–Te"}, {"frequency_cm-1": 122, "symmetry": "B", "area_percent_of_strongest": null, "kinetic_energy_and_motion": "Ag 43%, Te 33%, Zn 17%; stretches Ag–Te"}, {"frequency_cm-1": 122, "symmetry": "A", "area_percent_of_strongest": null, "kinetic_energy_and_motion": "Te 100%; stretches Ag–Te"}, {"frequency_cm-1": 125, "symmetry": "A", "area_percent_of_strongest": null, "kinetic_energy_and_motion": "Te 100%"}, {"frequency_cm-1": 131, "symmetry": "B", "area_percent_of_strongest": null, "kinetic_energy_and_motion": "Te 58%, Ag 38%; stretches Ag–Te"}, {"frequency_cm-1": 136, "symmetry": "E", "area_percent_of_strongest": null, "kinetic_energy_and_motion": "Te 57%, Ag 41%; stretches Ag–Te"}, {"frequency_cm-1": 137, "symmetry": "A", "area_percent_of_strongest": null, "kinetic_energy_and_motion": "Te 100%"}, {"frequency_cm-1": 173, "symmetry": "B", "area_percent_of_strongest": null, "kinetic_energy_and_motion": "Zn 53%, Te 46%; stretches Zn–Te"}, {"frequency_cm-1": 176, "symmetry": "E", "area_percent_of_strongest": null, "kinetic_energy_and_motion": "Zn 60%, Te 37%; stretches Zn–Te"}, {"frequency_cm-1": 180, "symmetry": "E", "area_percent_of_strongest": null, "kinetic_energy_and_motion": "Sn 54%, Te 42%"}, {"frequency_cm-1": 183, "symmetry": "B", "area_percent_of_strongest": null, "kinetic_energy_and_motion": "Sn 56%, Te 42%"}], "optical_modes_by_where_symmetry_allows_them": {"Raman": "3A", "Raman and infrared": "6B + 6E"}, "mean_electronic_permittivity": 11.21}, "ground_state": {"method": "r²SCAN+rVV10", "program": "dft", "energy_above_hull_meV_per_atom": 18, "magnetic_order": "none"}, "notes_on_the_results": {"notes": ["In r²SCAN+rVV10 the least direct gap is only 0.43 eV, under our limit of 0.7 eV, below which a response of third order depends strongly on the gap, and may not be converged. So the lines' areas are unsettled, and nothing that rests on them counts as a value.", "Its lines under 50 cm⁻¹ aren't counted among the strongest, in the shares or in the efficiencies. They lie close to the laser's own line, and their areas go nearly as the inverse square of an unsure frequency. As calculated, and in percent of the strongest line above 50 cm⁻¹, those areas are 5 at 26 and 6 at 45 cm⁻¹.", "By the unsettled areas, the line of largest area above 50 cm⁻¹, at 137 cm⁻¹ and of symmetry A, has an efficiency of 57284 × 10⁻⁹ per cm and steradian, and 38% of the area of all the transverse lines above 50 cm⁻¹. Together, they have 149838 × 10⁻⁹ per cm and steradian.", "The line at 125 cm⁻¹ is 67% as strong as the strongest, so the calculation's error could make them change places.", "In the vibration at 137 cm⁻¹, with the largest move of an atom taken as 0.1 Å, the first-order changes of length include +0.07 Å for Zn–Te (2.63 Å long), −0.01 to +0.02 Å for Ag–Te (2.76 to 2.78 Å long) and −0.09 Å for Sn–Te (2.78 Å long).", "With a least direct gap of only 0.43 eV in r²SCAN+rVV10, the Raman strengths are rough, and in our test a gap of 1.2 eV gave ZnO the wrong strongest line. They grow fast as a gap narrows, so any error in the gap shows in them, and a laser of 2.33 eV that is near the real gap, or above it, gives other strengths, by resonance.", "Polar modes are given at their transverse frequencies, with only the Raman area that is scattered within about 15 cm⁻¹ of those. Their longitudinal and oblique waves scatter at other frequencies, up to 190 cm⁻¹, and are left out of the lines, the total and the shares."]}, "run_times": {"this_property": ["r²SCAN+rVV10 finite-difference Γ-point phonons with their ground state (8 atoms, 144 k-points): 2.0 min on 16 vCPUs (AMD EPYC).", "r²SCAN DFPT permittivity and Born charges with their ground state (8 atoms, 144 k-points, further k-points of its own for the field's response): 7.0 min on 4 vCPUs (Intel Xeon 6975P-C).", "r²SCAN DFPT Raman tensors and χ⁽²⁾ with their ground state (8 atoms, 4×4×4 k-mesh, 7×7×7 k-mesh for the density and further k-points of its own for the field's response): 54 min on 16 vCPUs (AMD EPYC).", "Together these used 15 vCPU-hours."]}}